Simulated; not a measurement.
{"series": "Core levels after adsorption of the compounds MCl3 on bare cubic TaN(100), distorted", "what_changes": "the central atom M", "about": "These values are gathered from the members' own records, and the series may have further members that aren't given here. A pair of members is compared in the methods that have both. The methods disagree on it if two put it in opposite orders, each by more than any stated margin, and it's otherwise too close to tell if one is within that margin. Signs are counted likewise. A percentage is null where the mean size is within the margin. Agreement between methods doesn't show that they're right.", "quantities": [{"quantity": "shift of the named atom's line from the free molecule's, in eV", "methods_and_checks": ["Plane-wave PAW DFT in VASP 6.6.1, as the difference of total energies with and without a core hole, corrected on a surface for the hole's periodic images. Each functional takes the same structure, which r²SCAN+rVV10 in our DFT code relaxed, mostly from a learned potential's proposal. Each element's binding energies are tied to one measured line, so the functionals' agreement on their size shows little, and it's their changes between members that test them. The runs have a frozen core, and on our test molecules r²SCAN's 2p shifts of Al, Si, P and S were on average 6 to 7% larger than all-electron PySCF's, by up to 0.6 eV, and some metals' were off by as large a share or more. A small shift whose initial- and final-state parts nearly cancel can be off by a larger one. A member with unlike atoms of an element gives the sort that its note names. Unless the quantity names an element, that atom can be of another element from one member to the next, as the one that binds comes first. Outside metals each face has its own zero, its vacuum level, so a change of binding energy between faces includes that of their potentials, and spectra wouldn't show it as it stands. Members can differ in their site and coverage, and their own records have the known errors."], "members": [{"member": "BCl3", "note": "1s of B in BCl3, bonded to 3 Cl, and to N of the surface; counted from free BCl3's B bonded to 3 Cl; its own record has a doubt; its sort is unchecked against measurements. Here the slab is probably too thin or too distorted, so Ta's lines may be off by 0.8 eV, which can be most of a shift, and others are less sure.", "r²SCAN": -3.7, "RPBE": -3.68, "PBEsol": -3.5}, {"member": "AlCl3", "note": "2p3/2 of Al in AlCl3, bonded to 3 Cl, and to N of the surface; counted from free AlCl3's Al bonded to 3 Cl; its own record has a doubt; its sort is unchecked against measurements. Here the slab is probably too thin or too distorted, so Ta's lines may be off by 0.8 eV, which can be most of a shift, and others are less sure.", "r²SCAN": -3.88, "RPBE": -3.92, "PBEsol": -3.79}], "agreement": {"margin": 0.1, "all methods": {"on_each_member's_sign": {"agree": 2, "disagree": 0}, "on_each_pair's_order": {"agree": 1, "disagree": 0}}, "RPBE against r²SCAN": {"on_each_member's_sign": {"agree": 2, "disagree": 0}, "on_each_pair's_order": {"agree": 1, "disagree": 0}, "mean_difference": -0.01, "mean_absolute_difference_as_percent_of_the_mean_size": 0.8, "mean_absolute_difference_in_changes_between_members_as_percent_of_their_mean_size": 33.3}, "PBEsol against r²SCAN": {"on_each_member's_sign": {"agree": 2, "disagree": 0}, "on_each_pair's_order": {"agree": 1, "disagree": 0}, "mean_difference": 0.145, "mean_absolute_difference_as_percent_of_the_mean_size": 3.8, "mean_absolute_difference_in_changes_between_members_as_percent_of_their_mean_size": 61.1}}}, {"quantity": "Cl 2p3/2 binding energy from the Fermi level, in eV", "methods_and_checks": ["Plane-wave PAW DFT in VASP 6.6.1, as the difference of total energies with and without a core hole, corrected on a surface for the hole's periodic images. Each functional takes the same structure, which r²SCAN+rVV10 in our DFT code relaxed, mostly from a learned potential's proposal. Each element's binding energies are tied to one measured line, so the functionals' agreement on their size shows little, and it's their changes between members that test them. The runs have a frozen core, and on our test molecules r²SCAN's 2p shifts of Al, Si, P and S were on average 6 to 7% larger than all-electron PySCF's, by up to 0.6 eV, and some metals' were off by as large a share or more. A small shift whose initial- and final-state parts nearly cancel can be off by a larger one. A member with unlike atoms of an element gives the sort that its note names. Unless the quantity names an element, that atom can be of another element from one member to the next, as the one that binds comes first. Outside metals each face has its own zero, its vacuum level, so a change of binding energy between faces includes that of their potentials, and spectra wouldn't show it as it stands. Members can differ in their site and coverage, and their own records have the known errors."], "members": [{"member": "BCl3", "note": "2p3/2 of Cl in BCl3, bonded to B, and to Ta of the surface; its own record has a doubt; its sort is unchecked against measurements. Here the slab is probably too thin or too distorted, so Ta's lines may be off by 0.8 eV, which can be most of a shift, and others are less sure.", "r²SCAN": 200.43, "RPBE": 200.39, "PBEsol": 200.33}, {"member": "AlCl3", "note": "2p3/2 of Cl in AlCl3, bonded to Al, and to Ta of the surface; its own record has a doubt; its sort is unchecked against measurements. Here the slab is probably too thin or too distorted, so Ta's lines may be off by 0.8 eV, which can be most of a shift, and others are less sure.", "r²SCAN": 200.54, "RPBE": 200.47, "PBEsol": 200.39}], "agreement": {"margin": 0.1, "all methods": {"on_each_member's_sign": {"agree": 2, "disagree": 0}, "on_each_pair's_order": {"agree": 0, "disagree": 0, "too_close_to_tell": 1}}, "RPBE against r²SCAN": {"on_each_member's_sign": {"agree": 2, "disagree": 0}, "on_each_pair's_order": {"agree": 0, "disagree": 0, "too_close_to_tell": 1}, "mean_difference": -0.055, "mean_absolute_difference_as_percent_of_the_mean_size": 0.0, "mean_absolute_difference_in_changes_between_members_as_percent_of_their_mean_size": 27.3}, "PBEsol against r²SCAN": {"on_each_member's_sign": {"agree": 2, "disagree": 0}, "on_each_pair's_order": {"agree": 0, "disagree": 0, "too_close_to_tell": 1}, "mean_difference": -0.125, "mean_absolute_difference_as_percent_of_the_mean_size": 0.1, "mean_absolute_difference_in_changes_between_members_as_percent_of_their_mean_size": 45.5}}}, {"quantity": "shift from the substrate's own line, of a surface atom that the species has changed, in eV", "methods_and_checks": ["Plane-wave PAW DFT in VASP 6.6.1, as the difference of total energies with and without a core hole, corrected on a surface for the hole's periodic images. Each functional takes the same structure, which r²SCAN+rVV10 in our DFT code relaxed, mostly from a learned potential's proposal. Each element's binding energies are tied to one measured line, so the functionals' agreement on their size shows little, and it's their changes between members that test them. The runs have a frozen core, and on our test molecules r²SCAN's 2p shifts of Al, Si, P and S were on average 6 to 7% larger than all-electron PySCF's, by up to 0.6 eV, and some metals' were off by as large a share or more. A small shift whose initial- and final-state parts nearly cancel can be off by a larger one. A member with unlike atoms of an element gives the sort that its note names. Unless the quantity names an element, that atom can be of another element from one member to the next, as the one that binds comes first. Outside metals each face has its own zero, its vacuum level, so a change of binding energy between faces includes that of their potentials, and spectra wouldn't show it as it stands. Members can differ in their site and coverage, and their own records have the known errors."], "members": [{"member": "BCl3", "note": "4f7/2 of surface Ta bonded to 5 N, and to Cl of the species; its own record has a doubt; its sort is unchecked against measurements. Here the slab is probably too thin or too distorted, so Ta's lines may be off by 0.8 eV, which can be most of a shift, and others are less sure.", "r²SCAN": -0.15, "RPBE": -0.18, "PBEsol": -0.18}, {"member": "AlCl3", "note": "4f7/2 of surface Ta bonded to 5 N, and to Cl of the species; its own record has a doubt; its sort is unchecked against measurements. Here the slab is probably too thin or too distorted, so Ta's lines may be off by 0.8 eV, which can be most of a shift, and others are less sure.", "r²SCAN": -0.11, "RPBE": -0.13, "PBEsol": -0.13}], "agreement": {"margin": 0.1, "all methods": {"on_each_member's_sign": {"agree": 2, "disagree": 0}, "on_each_pair's_order": {"agree": 0, "disagree": 0, "too_close_to_tell": 1}}, "RPBE against r²SCAN": {"on_each_member's_sign": {"agree": 2, "disagree": 0}, "on_each_pair's_order": {"agree": 0, "disagree": 0, "too_close_to_tell": 1}, "mean_difference": -0.025, "mean_absolute_difference_as_percent_of_the_mean_size": 19.2, "mean_absolute_difference_in_changes_between_members_as_percent_of_their_mean_size": null}, "PBEsol against r²SCAN": {"on_each_member's_sign": {"agree": 2, "disagree": 0}, "on_each_pair's_order": {"agree": 0, "disagree": 0, "too_close_to_tell": 1}, "mean_difference": -0.025, "mean_absolute_difference_as_percent_of_the_mean_size": 19.2, "mean_absolute_difference_in_changes_between_members_as_percent_of_their_mean_size": null}}}]}